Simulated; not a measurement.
{"formula": "C12H17ClFNO", "space_group": "P2_1", "property": "band gap", "method": {"name": "HSE06, without phonons or spin–orbit coupling, but for the values that name the coupling", "program": "dft", "known_error": "In our tests on crystals of molecules or rare-gas atoms, HSE06's gap was 2 to 4.6 eV narrower than our G₀W₀'s and 3.8 narrower than one measured band gap, though 0.3 above one edge of absorption."}, "notes": ["Coordinates of k are in the reciprocal axes of the conventional cell."], "values": {"band_gap_eV": 5.2, "gap_type": "direct", "valence_top_at": "zone-boundary point k = (0, 0, 0.5)", "conduction_bottom_at": "zone-boundary point k = (0, 0, 0.5)", "least_direct_gap_eV": 5.2, "band_gap_with_spin_orbit_eV": 5.2}, "structure": {"cell": {"a": 7.678, "b": 5.866, "c": 12.879, "beta": 96.36}, "sites": [["C", "2a", 0.037, 0, 0.1652], ["C", "2a", 0.0503, 0.443, 0.6508], ["C", "2a", 0.0926, 0.8566, 0.089], ["C", "2a", 0.1006, 0.4153, 0.7691], ["C", "2a", 0.1139, 0.2153, 0.1792], ["C", "2a", 0.1269, 0.8385, 0.3866], ["C", "2a", 0.188, 0.3285, 0.5923], ["C", "2a", 0.2221, 0.9234, 0.0281], ["C", "2a", 0.2459, 0.2843, 0.1201], ["C", "2a", 0.2816, 0.5229, 0.7979], ["C", "2a", 0.297, 0.1357, 0.0459], ["C", "2a", 0.418, 0.4012, 0.7417], ["H", "2a", 0.0344, 0.6889, 0.0769], ["H", "2a", 0.0436, 0.6255, 0.6314], ["H", "2a", 0.0743, 0.3318, 0.2376], ["H", "2a", 0.1143, 0.2317, 0.7842], ["H", "2a", 0.1545, 0.8585, 0.4717], ["H", "2a", 0.1639, 0.3592, 0.5084], ["H", "2a", 0.1892, 0.1452, 0.6067], ["H", "2a", 0.2428, 0.5447, 0.3672], ["H", "2a", 0.2298, 0.9305, 0.3511], ["H", "2a", 0.2657, 0.8131, 0.969], ["H", "2a", 0.2787, 0.7048, 0.7778], ["H", "2a", 0.3089, 0.449, 0.1322], ["H", "2a", 0.3209, 0.5081, 0.8816], ["H", "2a", 0.3903, 0.5755, 0.6016], ["H", "2a", 0.4276, 0.2213, 0.7632], ["H", "2a", 0.4519, 0.3063, 0.5898], ["H", "2a", 0.4532, 0.9802, 0.2429], ["O", "2a", 0.1229, 0.6047, 0.3579], ["N", "2a", 0.3692, 0.4099, 0.6264], ["Cl", "2a", 0.4943, 0.4048, 0.3958], ["F", "2a", 0.4261, 0.1993, 0.988]], "relaxed_in": "r²SCAN+rVV10", "starting_structure": "a measured one from the Crystallography Open Database"}, "ground_state": {"method": "r²SCAN+rVV10", "program": "dft", "energy_above_hull_meV_per_atom": 151, "band_gap_eV": 4.37, "magnetic_order": "none"}, "notes_on_the_results": {"notes": ["The valence bands are as high at the zone-boundary point k = (0.5, 0, −0.5), to within 0.01 eV.", "The conduction bands are as low at Γ, to within 0.01 eV.", "Spin–orbit coupling doesn't change the gap in r²SCAN on this structure, and so is taken not to change HSE06's.", "The remaining notes are on the crystal's structure and ground state.", "Its volume ends 6% smaller than in the measured structure from which it began. The calculation leaves out thermal and zero-point expansion."]}, "run_times": {"this_property": ["HSE06 single point with band energies (66 atoms, 12 k-points, bands at 7 k-points): 53 s on 16 vCPUs (AMD EPYC).", "r²SCAN single point, 2 runs (66 atoms): 10 s (18 k-points) and 23 s (80 k-points) on 16 vCPUs (AMD EPYC).", "r²SCAN single point with band energies, 2 runs (66 atoms, 18 k-points): 16 s (bands at 21 k-points) and 33 s (bands at 49 k-points) on 16 vCPUs (AMD EPYC).", "r²SCAN+SOC single point with band energies (66 atoms, 18 k-points, with a search for the band edges over many further k-points): 1.9 min on 16 vCPUs (AMD EPYC).", "Together these used 67 vCPU-minutes.", "Of these, the runs added for a study of the band edges with spin–orbit coupling (methods run: r²SCAN, r²SCAN+SOC) used 53 vCPU-minutes.", "A calculation may also rest on runs that weren't added for it."]}}